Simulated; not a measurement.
{"property": "how strain changes a hop's barrier", "host": "orthorhombic Si2N2O", "formula": "Si2N2O", "defect": "an interstitial Cr", "symbol": "Cr_i", "method": "Plane-wave PAW DFT, in a supercell of 160 sites with one k-point away from Γ, Gaussian smearing of 0.01 eV and no symmetry, at 0 K and without vibrations, dispersion or spin–orbit coupling. The starts are the lowest form and the highest saddle of the lowest path for long-range travel that a search with elastic bands had found in r²SCAN, without strain and with an older build. r²SCAN relaxed the atoms to 0.005 eV/Å without strain, and to 0.01 at each strain of the series. The saddle, to twice those forces, came from a minimum-mode search that tested its curvature and order once but not its ends, and was mostly followed by relaxations across that mode and our own Newton steps along it. HSE06 and PBEsol each moved the atoms again, without strain. Each method has its own lattice and elastic constants, and its cutoff's middle is 570 eV in r²SCAN, 510 eV in HSE06 and 510 eV in PBEsol. Each relaxed cell was searched for lower electronic states, with an open shell's net spin held. A strained one starts from the unstrained structure and magnetic order, so another form may come lower under strain. Dipoles come from the stress less the perfect supercell's, averaged over the defect's own symmetry. Charged formation energies have Kumagai and Oba's correction, with r²SCAN's static permittivity and its slope in the strain. Their dipoles take the band edge's own slope, in place of the program's estimated offset. A barrier is a plain difference of energies.", "known_error": "This kind missed its check against measurements. The main methods missed five measured migration volumes, all small, by 93% of their mean size on average. Only one was in a host with a gap, germanium, where r²SCAN has the right sign but over twice the size. No saddle's anisotropy was checked. A migration volume can depend on the supercell's size, mostly in oxides and Ge. In r²SCAN a larger supercell changed 13 of 77 migration volumes by over 10% and 0.5 Å³, with a median of 19% among those. Ten of them were among the 32 in oxides, and two among the five in Ge.", "definitions": "Strain and stress are positive in tension. The conventional cell's a lies along x and its b in the plane of x and y, and tensors are listed as xx, yy, zz, yz, xz and xy. The elastic dipole is minus the formation energy's slope in the strain, with the atoms' chemical potentials fixed. The relaxation volume is that energy's slope in the pressure, where 1 Å³ is 6.24 meV/GPa. It's the crystal's change of volume at a fixed number of sites. An atom's listed neighbours are only its nearest, and may leave out bonds that are over about a tenth longer. A charged defect's values depend on where its electrons go, and have the Fermi level tied to the valence band's top unless they name the conduction band. Where a strain splits either edge, dipoles and slopes take its mean. The barrier is the saddle's energy over the lowest form's, which needn't lie beside it, and leaves out the defect's formation. The migration dipole is the saddle's less the mean over the lowest form's orientations, and a positive migration volume means that pressure raises the barrier. Under biaxial strain the crystal is a film on the named plane with a free face, and under uniaxial stress a bar along the named direction with free sides, both by linear elasticity.", "notes": ["This charge needn't be the stable one at a given Fermi level.", "Without strain, one such path runs only along one line, or any equivalent one, and the search found none as low that spreads further.", "All the methods share a supercell and k-point that needn't have the host's symmetry. Where an unpaired electron has nearly equal orbitals to choose from, that can pick one or turn the dipole."], "host_crystal": {"space_group": "Cmc2_1", "a_b_c_Å": {"r²SCAN": [8.885, 5.501, 4.856], "HSE06": [8.887, 5.506, 4.857], "PBEsol": [8.92, 5.517, 4.864]}, "volume_per_atom_Å3": {"r²SCAN": 11.87, "HSE06": 11.88, "PBEsol": 11.97}, "bulk_modulus_GPa": {"r²SCAN": 134, "HSE06": 143, "PBEsol": 123}, "elastic_constants_in_r²SCAN_GPa": {"C11": 322, "C12": 78, "C13": 51, "C22": 245, "C23": 31, "C33": 338, "C44": 144, "C55": 64, "C66": 79}, "band_gap_eV": {"r²SCAN": 5.63, "HSE06": 6.59, "PBEsol": 4.95}, "gap_under_pressure_meV_per_GPa": {"r²SCAN": 66.4, "HSE06": 57.8, "PBEsol": 64.8}}, "lowest_form": {"charge": 1, "net_spin_μB": 5, "structure_in_r²SCAN": {"point_group_within_0.04_Å": "m", "in_words": "One Cr lies between the sites, with 1 O at 2.22 Å, 1 O at 2.38 Å and 2 N at 2.41 Å. The largest moments, in μB, are 4.36 on Cr.", "nearest_atoms_Å": ["Cr 0.00 0.00 0.00", "O 0.00 2.21 -0.15", "O 0.00 -0.89 2.21", "N -1.88 -1.35 -0.65", "N 1.88 -1.35 -0.65"]}, "Bader_charges_and_volumes_in_r²SCAN": "Cr +0.92 e and 14.2 Å³; the perfect host's N -2.41 e and 17.5 Å³; the perfect host's O -1.70 e and 17.9 Å³; the perfect host's Si +3.26 e and 3.0 Å³", "elastic_dipole_eV": {"r²SCAN": [-3.0, -1.4, -2.0, 0.5, 0.0, 0.0], "HSE06": [-2.5, -0.9, -1.9, 0.4, 0.0, 0.0], "PBEsol": [-4.9, -4.0, -3.2, 0.5, 0.0, 0.0]}, "relaxation_volume_Å3": {"r²SCAN": -2.4, "HSE06": -1.8, "PBEsol": -5.2}, "relaxation_volume_with_the_Fermi_level_at_the_conduction_band_Å3": {"r²SCAN": 8.2, "HSE06": 7.4, "PBEsol": 5.2}}, "saddle": {"charge": 1, "net_spin_μB": 5, "structure_in_r²SCAN": {"point_group_within_0.04_Å": "m", "in_words": "One Cr lies between the sites, with 2 O at 2.08 to 2.12 Å. The largest moments, in μB, are 4.34 on Cr.", "nearest_atoms_Å": ["Cr 0.00 0.00 0.00", "O 0.00 1.88 0.87", "O 0.00 -1.42 -1.58"]}, "Bader_charges_and_volumes_in_r²SCAN": "Cr +0.89 e and 15.7 Å³", "elastic_dipole_eV": {"r²SCAN": [-0.1, 5.7, 2.2, 2.6, 0.0, 0.0], "HSE06": [0.0, 6.3, 2.3, 2.6, 0.0, 0.0], "PBEsol": [-1.7, 3.5, 1.2, 2.1, 0.0, 0.0]}, "relaxation_volume_Å3": {"r²SCAN": 3.7, "HSE06": 3.7, "PBEsol": 1.8}, "relaxation_volume_with_the_Fermi_level_at_the_conduction_band_Å3": {"r²SCAN": 14.3, "HSE06": 13.0, "PBEsol": 12.2}}, "hop": {"largest_moves_between_its_ends": "Cr by (0.0, 1.4, -2.4) Å", "barrier_eV": {"r²SCAN": 0.33, "HSE06": 0.34, "PBEsol": 0.33}, "migration_dipole_eV": {"r²SCAN": [2.9, 7.2, 4.2, 2.6, 0.0, 0.0], "HSE06": [2.5, 7.2, 4.2, 2.6, 0.0, 0.0], "PBEsol": [3.2, 7.6, 4.5, 2.1, 0.0, 0.0]}, "migration_volume_Å3": {"r²SCAN": 6.1, "HSE06": 5.6, "PBEsol": 7.1}, "slopes_of_the_barrier": {"meV_per_%_of_biaxial_strain": {"(0 0 1)": {"r²SCAN": -90, "HSE06": -84, "PBEsol": -97}}, "meV_per_%_of_strain_under_uniaxial_stress": {"[1 0 0]": {"r²SCAN": -2, "HSE06": 5, "PBEsol": -4}}}, "classical_rates_with_an_assumed_prefactor_of_1e13_per_s": {"at_400_°C": {"log10_of_hops_per_s": {"r²SCAN": 10.5, "HSE06": 10.5, "PBEsol": 10.5}, "factor_at_1_GPa_of_pressure": {"r²SCAN": 0.52, "HSE06": 0.55, "PBEsol": 0.47}, "range_of_the_methods_in_decades": 0.1}}}, "agreement_of_the_methods": "Each of the defect's volumes and slopes has 3 methods. Of the 6 that aren't close to zero, they agree on every sign, and their range is a median 29% of the largest size.", "series_in_r²SCAN": {"hydrostatic_pressure": {"volume_change_%": [-1.5, 0.0, 1.5], "pressure_GPa": [1.95, 0.0, -2.08], "lowest_form": {"mean_distance_from_Cr_to_its_2_nearest_O_Å": [2.27, 2.302, 2.337]}, "saddle": {"mean_distance_from_Cr_to_its_2_nearest_O_Å": [2.075, 2.098, 2.12]}, "barrier_eV": [0.409, 0.329, 0.256]}, "biaxial_strain_on_(0 0 1)": {"strain_%": [-2.0, -1.0, 0.0, 1.0, 2.0], "stress_GPa": [-6.44, -3.37, 0.0, 3.68, 7.53], "volume_change_per_unit_strain": 1.76, "lowest_form": {"mean_distance_from_Cr_to_its_2_nearest_O_Å": [2.233, 2.268, 2.302, 2.335, 2.364]}, "saddle": {"mean_distance_from_Cr_to_its_2_nearest_O_Å": [2.05, 2.071, 2.098, 2.122, 2.148]}, "barrier_eV": [0.538, 0.427, 0.329, 0.247, 0.181]}, "uniaxial_stress_along_[1 0 0]": {"strain_%": [-1.0, 0.0, 1.0], "stress_GPa": [-2.91, 0.0, 2.94], "volume_change_per_unit_strain": 0.57, "lowest_form": {"mean_distance_from_Cr_to_its_2_nearest_O_Å": [2.297, 2.302, 2.308]}, "saddle": {"mean_distance_from_Cr_to_its_2_nearest_O_Å": [2.099, 2.098, 2.096]}, "barrier_eV": [0.331, 0.329, 0.328]}}, "run_times": ["r²SCAN relaxation and search for lower states of the perfect supercell, in the DFT code (160 atoms): 101 s on 8 vCPUs (AMD EPYC).", "r²SCAN relaxation and search for lower states, in the DFT code (161 atoms): 303 s on 8 vCPUs (AMD EPYC 9755).", "r²SCAN relaxations and searches for lower states under strain of the perfect supercell, in the DFT code, 3 runs (160 atoms): 156 to 574 s each on 8 vCPUs (AMD EPYC).", "r²SCAN relaxations and searches for lower states under strain, in the DFT code (161 atoms): 1,843 s on 8 vCPUs (AMD EPYC 9755).", "r²SCAN saddle search and search for lower states, in the DFT code (161 atoms): 1,190 s on 8 vCPUs (AMD EPYC 9755).", "r²SCAN saddle searches and searches for lower states under strain, in the DFT code (161 atoms): 1,883 s on 8 vCPUs (AMD EPYC 9755).", "HSE06 relaxation and search for lower states of the perfect supercell, in the DFT code (160 atoms): 24 s on one H200.", "HSE06 relaxation and search for lower states, in the DFT code (161 atoms): 25 s on one H100.", "HSE06 saddle search and search for lower states, in the DFT code (161 atoms): 30 s on one H100.", "PBEsol relaxation and search for lower states of the perfect supercell, in the DFT code (160 atoms): 53 s on 8 vCPUs (AMD EPYC).", "PBEsol relaxation and search for lower states, in the DFT code (161 atoms): 151 s on 8 vCPUs (AMD EPYC 9755).", "PBEsol saddle search and search for lower states, in the DFT code (161 atoms): 174 s on 8 vCPUs (AMD EPYC 9755)."]}